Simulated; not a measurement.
{"formula": "Ba2Rh4Sn3Sb", "space_group": "P-4m2", "property": "magnetic ground state among collinear orders", "method": {"name": "r²SCAN", "program": "dft", "known_error": "On metals with no moment on V to Ni or in an f shell in our tests, it told rightly whether a magnet has a net moment or is an antiferromagnet in 4 of 7, gave moments to 7 of 18 that have no magnetic order, and made weak magnets' moments several times too large. Its competing phases and elements may have used any of our builds. Put on one zero, their energies agreed within 0.13 meV per atom in nine of ten, but about one magnetic run in fifty ended in another state."}, "notes": ["The moments are spins alone, and a site's is that within a sphere whose radius is about 0.4 of its atom's shortest bond.", "A label such as Rh1 counts that element's sites, in the structure's order.", "The values with spin–orbit coupling rest on a further run, with no atom moved and the spins started along c. All the others leave it out.", "The polarisation is averaged over about 0.1 eV."], "caution": "Some of these results are doubtful; see the notes after them.", "structure": {"cell": {"a": 4.688, "c": 10.609}, "sites": [["Ba", "2g", 0, 0.5, 0.2455], ["Rh", "1a", 0, 0, 0], ["Rh", "1b", 0.5, 0.5, 0], ["Rh", "2g", 0, 0.5, 0.6226], ["Sn", "1c", 0.5, 0.5, 0.5], ["Sn", "2g", 0, 0.5, 0.879], ["Sb", "1d", 0, 0, 0.5]], "relaxed_in": "r²SCAN", "starting_structure": "a calculated one from the Alexandria database"}, "values": {"magnetic_order": "ferromagnetic", "kind_of_order_is_decided_in_this_method": false, "net_moment_μB_per_formula_unit": 0.24, "magnetisation_T": 0.012, "site_moments_μB": {"Rh1": 0.12, "Rh2": 0.11}, "spin_polarisation_at_fermi_level_percent": 19, "with_spin_orbit": {"net_spin_moment_μB_per_formula_unit": 0.25}, "without_it_on_the_same_k_points": {"net_spin_moment_μB_per_formula_unit": 0.26}, "list_of_orders": [{"order": "parallel spins", "energy_meV_per_magnetic_atom": 0}, {"order": "no moments", "energy_meV_per_magnetic_atom": 3.4}]}, "ground_state": {"method": "r²SCAN", "program": "dft", "energy_above_hull_meV_per_atom": 39}, "notes_on_the_results": {"notes": ["By their coarse meshes of k-points, the list's energies can be several meV off.", "The magnetic order is undecided, since the lowest states are too close to rank with confidence. The values are for one of them. DFT often gives a metal weak moments that the real one lacks, so this one's may not be real.", "No state is clearly lower than this one, of those found from nine collinear starts. The list's distances and energies, per magnetic atom, are from rougher runs with fewer k-points, on the structure relaxed from parallel spins. With the full k-points, and relaxed only where that promised a gain, the best other state lies 2.2 meV per magnetic atom higher. One rougher run, whose opposed spins are slight within the atomic spheres, ended 0.6 meV per magnetic atom above parallel spins, and isn't counted among the other states. The atoms that count as magnetic here are half of the Rh."]}}